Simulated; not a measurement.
{"series": "dissociative adsorption, as the site changes (reaction: Al(CH₃)₃(g) → Al(CH₃)₂* + CH₃*; crystal: 4H-SiC; face: (0001) with bilayer steps; cover of the other sites: H)", "what_changes": "the site", "about": "These values are gathered from the members' own records, and the series may have further members that aren't given here. A pair of members is compared in the methods that have both. The methods disagree on it if two put it in opposite orders, each by more than any stated margin, and it's otherwise too close to tell if one is within that margin. Signs are counted likewise. A percentage is null where the mean size is within the margin. Agreement between methods doesn't show that they're right.", "quantities": [{"quantity": "the adsorption energy, in eV", "methods_and_checks": ["Plane-wave PAW DFT on slabs in the DFT code, with no zero-point terms. A learned potential proposed the structures, r²SCAN+rVV10 converged them, and any other method is a single point on those. This sort of step missed our check against measurements. Against 3 measured activation energies of hydrides' and HCl's sticking on Si(001) and Ge(001), with zero-point terms added and the lowest of our mechanisms for each, r²SCAN+rVV10 was off by 0.33 eV on average (98% of their mean size), and too low in each. On the same structures the error was 0.26 eV (77%) in HSE06-D3(BJ), 0.21 eV (62%) in rev-vdW-DF2, 0.19 eV (57%) in RPBE. An apparent activation energy of sticking is only a rough measure of the saddle's energy from the gas. RPBE has no dispersion term, so can put a state that dispersion binds, as it does a large adsorbed molecule, far too high. The methods' agreement is therefore also counted without it."], "members": [{"member": "at an atom of a step's edge and a top atom bonded to it (bare C and bare Si)", "note": "Its own record lists a doubt. A deeper minimum, in which a bond had already parted, isn't counted.", "r²SCAN+rVV10": -0.45, "HSE06-D3(BJ)": -0.61, "rev-vdW-DF2": -0.45, "RPBE": 0.21, "ωB97M-V": -0.54}, {"member": "at an atom of a step's edge and the lower terrace's nearest (bare C and bare Si)", "note": "Its own record lists a doubt.", "r²SCAN+rVV10": -0.45, "HSE06-D3(BJ)": -0.57, "rev-vdW-DF2": -0.45, "RPBE": 0.21}, {"member": "at two neighbouring atoms of a step's edge (bare C and bare C)", "note": "Its own record lists a doubt.", "r²SCAN+rVV10": -0.49, "HSE06-D3(BJ)": -0.62, "rev-vdW-DF2": -0.46, "RPBE": 0.2}], "agreement": {"margin": 0.03, "all methods but RPBE": {"on_each_member's_sign": {"agree": 3, "disagree": 0}, "on_each_pair's_order": {"agree": 0, "disagree": 0, "too_close_to_tell": 3}}, "all methods": {"on_each_member's_sign": {"agree": 0, "disagree": 3}, "on_each_pair's_order": {"agree": 0, "disagree": 0, "too_close_to_tell": 3}}, "HSE06-D3(BJ) against r²SCAN+rVV10": {"on_each_member's_sign": {"agree": 3, "disagree": 0}, "on_each_pair's_order": {"agree": 1, "disagree": 0, "too_close_to_tell": 2}, "mean_difference": -0.137, "mean_absolute_difference_as_percent_of_the_mean_size": 29.5, "mean_absolute_difference_in_changes_between_members_as_percent_of_their_mean_size": null}, "rev-vdW-DF2 against r²SCAN+rVV10": {"on_each_member's_sign": {"agree": 3, "disagree": 0}, "on_each_pair's_order": {"agree": 0, "disagree": 0, "too_close_to_tell": 3}, "mean_difference": 0.01, "mean_absolute_difference_as_percent_of_the_mean_size": 2.2, "mean_absolute_difference_in_changes_between_members_as_percent_of_their_mean_size": null}, "RPBE against r²SCAN+rVV10": {"on_each_member's_sign": {"agree": 0, "disagree": 3}, "on_each_pair's_order": {"agree": 0, "disagree": 0, "too_close_to_tell": 3}, "mean_difference": 0.67, "mean_absolute_difference_as_percent_of_the_mean_size": 144.6, "mean_absolute_difference_in_changes_between_members_as_percent_of_their_mean_size": null}}}, {"quantity": "the reaction energy, in eV", "methods_and_checks": ["Plane-wave PAW DFT on slabs in the DFT code, with no zero-point terms. A learned potential proposed the structures, r²SCAN+rVV10 converged them, and any other method is a single point on those. This sort of step missed our check against measurements. Against 3 measured activation energies of hydrides' and HCl's sticking on Si(001) and Ge(001), with zero-point terms added and the lowest of our mechanisms for each, r²SCAN+rVV10 was off by 0.33 eV on average (98% of their mean size), and too low in each. On the same structures the error was 0.26 eV (77%) in HSE06-D3(BJ), 0.21 eV (62%) in rev-vdW-DF2, 0.19 eV (57%) in RPBE. An apparent activation energy of sticking is only a rough measure of the saddle's energy from the gas. RPBE has no dispersion term, so can put a state that dispersion binds, as it does a large adsorbed molecule, far too high. The methods' agreement is therefore also counted without it."], "members": [{"member": "at an atom of a step's edge and a top atom bonded to it (bare C and bare Si)", "note": "Its own record lists a doubt. A deeper minimum, in which a bond had already parted, isn't counted.", "r²SCAN+rVV10": -3.49, "HSE06-D3(BJ)": -3.74, "rev-vdW-DF2": -3.27, "RPBE": -2.1, "ωB97M-V": -3.66}, {"member": "at an atom of a step's edge and the lower terrace's nearest (bare C and bare Si)", "note": "Its own record lists a doubt.", "r²SCAN+rVV10": -3.72, "HSE06-D3(BJ)": -4.16, "rev-vdW-DF2": -3.59, "RPBE": -2.23}, {"member": "at two neighbouring atoms of a step's edge (bare C and bare C)", "note": "Its own record lists a doubt.", "r²SCAN+rVV10": -3.18, "HSE06-D3(BJ)": -3.68, "rev-vdW-DF2": -3.3, "RPBE": -1.95}], "agreement": {"margin": 0.03, "all methods but RPBE": {"on_each_member's_sign": {"agree": 3, "disagree": 0}, "on_each_pair's_order": {"agree": 2, "disagree": 0, "too_close_to_tell": 1}}, "all methods": {"on_each_member's_sign": {"agree": 3, "disagree": 0}, "on_each_pair's_order": {"agree": 2, "disagree": 0, "too_close_to_tell": 1}}, "HSE06-D3(BJ) against r²SCAN+rVV10": {"on_each_member's_sign": {"agree": 3, "disagree": 0}, "on_each_pair's_order": {"agree": 3, "disagree": 0}, "mean_difference": -0.397, "mean_absolute_difference_as_percent_of_the_mean_size": 11.5, "mean_absolute_difference_in_changes_between_members_as_percent_of_their_mean_size": 46.3}, "rev-vdW-DF2 against r²SCAN+rVV10": {"on_each_member's_sign": {"agree": 3, "disagree": 0}, "on_each_pair's_order": {"agree": 2, "disagree": 0, "too_close_to_tell": 1}, "mean_difference": 0.0767, "mean_absolute_difference_as_percent_of_the_mean_size": 4.5, "mean_absolute_difference_in_changes_between_members_as_percent_of_their_mean_size": 63.0}, "RPBE against r²SCAN+rVV10": {"on_each_member's_sign": {"agree": 3, "disagree": 0}, "on_each_pair's_order": {"agree": 3, "disagree": 0}, "mean_difference": 1.37, "mean_absolute_difference_as_percent_of_the_mean_size": 39.6, "mean_absolute_difference_in_changes_between_members_as_percent_of_their_mean_size": 48.1}}}]}